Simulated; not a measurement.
{"formula": "Mn2Fe3V(PO4)6", "space_group": "R3", "property": "band gap", "method": {"name": "HSE06, without phonons or spin–orbit coupling", "program": "dft", "known_error": "In our tests on 44 magnetic insulators of 3d metals, HSE06 missed the measured gap, mostly an edge of absorption, by 0.7 eV on average, and was usually too wide."}, "notes": ["The least direct gap is taken within one spin.", "Coordinates of k are in the reciprocal axes of the conventional cell.", "The remaining notes are on the crystal's structure and ground state.", "r²SCAN+U can choose the wrong magnetic order, or give one to a crystal that really has none."], "values": {"band_gap_eV": 1.78, "gap_type": "between opposite spins", "valence_top_at": "Γ", "conduction_bottom_at": "zone-boundary point k = (0, 0, 1.5)", "least_direct_gap_eV": 1.79, "least_direct_gap_at": "Γ", "sizes_of_the_largest_moments_within_atomic_spheres_μB": {"Mn": 4.35, "Fe": 4.06}}, "structure": {"cell": {"a": 8.555, "c": 20.865}, "sites": [["Mn", "3a", 0, 0, -0.0008], ["Mn", "3a", 0, 0, 0.4996], ["Fe", "3a", 0, 0, 0.144], ["Fe", "3a", 0, 0, 0.3528], ["Fe", "3a", 0, 0, 0.6418], ["V", "3a", 0, 0, 0.8515], ["P", "9b", 0.0411, 0.6706, 0.9141], ["P", "9b", 0.0409, 0.3727, 0.4135], ["O", "9b", 0.0074, 0.1834, 0.8071], ["O", "9b", 0.0116, 0.8379, 0.9157], ["O", "9b", 0.0285, 0.1903, 0.424], ["O", "9b", 0.1427, 0.6771, 0.8541], ["O", "9b", 0.1427, 0.6836, 0.9755], ["O", "9b", 0.1436, 0.4677, 0.3542], ["O", "9b", 0.1644, 0.6839, 0.2428], ["O", "9b", 0.167, 0.4793, 0.743]], "relaxed_in": "r²SCAN+U (U = 1.7 eV on Mn, 2.5 eV on Fe and 1 eV on V)", "starting_structure": "a calculated one from the Materials Project"}, "ground_state": {"method": "r²SCAN+U", "program": "dft", "energy_above_hull_meV_per_atom": 18, "band_gap_eV": 0.92, "magnetic_order": "ferrimagnetic"}, "notes_on_the_results": {"notes": ["The valence top is in the minority spin, and the conduction bottom in the other."]}, "run_times": {"this_property": ["HSE06 single point with band energies (36 atoms, 16 k-points, bands at 3 k-points, spin-polarised): 2.7 min on 16 vCPUs (AMD EPYC)."]}}